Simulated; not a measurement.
{"formula": "BaCoO2", "space_group": "P3_121", "property": "magnetic ground state among collinear orders", "method": {"name": "r²SCAN+U (U = 2.3 eV on Co)", "program": "dft", "known_error": "On oxides and halides with a U in our tests, it told rightly whether a magnet has a net moment or is an antiferromagnet in 158 of 184, missed measured ordered moments by 0.3 μB on average, and gave an order to 10 of 11 that really have none."}, "notes": ["The moments are spins alone, and a site's is that within a sphere whose radius is about 0.4 of its atom's shortest bond.", "In our tests on oxides, the gap in r²SCAN with a U missed measured ones by 0.5 eV on average, and was about as often too wide as too narrow."], "caution": "Some of these results are doubtful; see the notes after them.", "values": {"magnetic_order": "antiferromagnetic", "kind_of_order_is_decided_in_this_method": true, "net_moment_μB_per_formula_unit": 0.0, "site_moments_μB": {"Co": [2.38, -2.38]}, "list_of_orders": [{"order": "the ground state's order (spins opposed in all of the Co–Co pairs at 3.81 Å, all at 4.79 Å and none at 5.90 Å)", "energy_meV_per_magnetic_atom": -72}, {"order": "spins opposed in 2/3 of the Co–Co pairs at 3.81 Å, none at 4.79 Å and 2/3 at 5.90 Å", "energy_meV_per_magnetic_atom": -49}, {"order": "spins opposed in 2/3 of the Co–Co pairs at 3.81 Å, 2/3 at 4.79 Å and none at 5.90 Å", "energy_meV_per_magnetic_atom": -49}, {"order": "spins opposed in 2/3 of the Co–Co pairs at 3.81 Å, 2/3 at 4.79 Å and 2/3 at 5.90 Å", "energy_meV_per_magnetic_atom": -48}, {"order": "parallel spins", "energy_meV_per_magnetic_atom": 0}]}, "structure": {"cell": {"a": 5.886, "c": 6.731}, "sites": [["Ba", "3a", 0.346, 0, "1/3"], ["Co", "3b", 0.4151, 0, "5/6"], ["O", "6c", 0.1259, 0.7, 0.9589]], "relaxed_in": "r²SCAN+U (U = 2.3 eV on Co)", "starting_structure": "a calculated one from the Materials Project"}, "measured": ["The measured magnetic order is antiferromagnetic, by magnetic susceptibility, on a powder (Diatta et al., Journal of the American Chemical Society, 2024).", "A real order can be non-collinear, or repeat over a longer distance than any of the few arrangements that are calculated."], "ground_state": {"method": "r²SCAN+U", "program": "dft", "energy_above_hull_meV_per_atom": 0}, "notes_on_the_results": {"notes": ["By their coarse meshes of k-points, the list's energies can be several meV off.", "Spins are opposed in all of the Co–Co pairs at 3.80 Å and in all at 4.79 Å. The spins form alternating (001) layers, 2.2 Å apart. The pairs that O bridges at over 140° are Co–O–Co at 3.80 Å (149°), all opposed.", "This is the lowest state found from ten collinear starts. The list's distances and energies, per Co, are from rougher runs with fewer k-points, on the structure relaxed from parallel spins. With the two compared states relaxed and with the full k-points, this state lies 74 meV per Co below parallel spins. The list leaves out further states, from −26 up.", "The electrons with a U may settle in several states, and this is the lowest that a search found in this cell."]}}